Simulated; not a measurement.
{"formula": "Mg2ScCr3S8", "space_group": "R-3m", "property": "altermagnetism and spin splitting", "method": {"name": "r²SCAN", "program": "dft", "known_error": "Its classing of a given order agreed with a second analysis for all 137 antiferromagnets in our tests, so it is as sure as the calculated order and structure."}, "notes": ["The remaining notes are on the crystal's structure and ground state.", "r²SCAN can choose the wrong magnetic order, or give one to a crystal that really has none."], "caution": "The crystal's structure or ground state is in some doubt; see the notes after the results.", "structure": {"cell": {"a": 7.28, "c": 17.864}, "sites": [["Mg", "6c", 0, 0, 0.3756], ["Sc", "3a", 0, 0, 0], ["Cr", "9d", 0.5, 0, 0.5], ["S", "6c", 0, 0, 0.2374], ["S", "18h", 0.1549, 0.8451, 0.0919]], "relaxed_in": "r²SCAN", "starting_structure": "a calculated one from the Materials Project"}, "values": {"is_altermagnet": false, "largest_spin_moment_within_a_sphere_μB": 2.79}, "ground_state": {"method": "r²SCAN", "program": "dft", "energy_above_hull_meV_per_atom": 21, "magnetic_order": "antiferromagnetic"}, "notes_on_the_results": {"notes": ["In the calculated order, spins are parallel out to 3.64 Å, and opposed in half of the Cr–Cr pairs at 6.31 Å and in half at 7.28 Å. The real crystal's pattern can be another.", "It isn't an altermagnet, since a translation takes one spin's atoms to the other's, which makes the two spins' bands the same at every k-point. None of the orders that were searched is one.", "The remaining notes are on the crystal's structure and ground state.", "Without a U, the gap in r²SCAN of a compound with moments on an open d shell can be several times too narrow."]}}